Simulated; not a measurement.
{"formula": "CrSi2", "space_group": "P6_222", "property": "relaxed structure and ground state", "method": {"name": "PBEsol", "program": "VASP 6.6.1", "in_general": "The crystal is relaxed with density functional theory in VASP, a plane-wave PAW code, using PBEsol, a GGA functional, with spin. DFT starts from a learned potential's guess (PET-MAD or PET-OMat) where that lies near the starting structure, and from the starting structure too where the guess goes far. A few collinear magnetic orders are tried wherever a moment survives, and the relaxation keeps the starting symmetry unless such an order lowers it. All this is at 0 K, for perfectly ordered crystals, without zero-point energy, spin–orbit coupling, a Hubbard U or long-range dispersion forces. VASP gives the energies, forces and stresses, and our own optimiser moves the atoms and the cell, with the stress corrected for the finite cutoff."}, "values": {"volume_Å3_per_atom": 11.6, "density_g_per_cm3": 5.16, "formation_energy_eV_per_atom": -0.467, "band_gap_eV": 0.34, "least_direct_gap_eV": 0.53, "magnetic_order": "none"}, "structure": {"cell": {"a": 4.368, "c": 6.321}, "sites": [["Cr", "3c", 0.5, 0, 0], ["Si", "6i", 0.1664, 0.3328, 0]], "relaxed_in": "PBEsol", "starting_structure": "a measured one from the Crystallography Open Database", "before_relaxation": {"space_group": "P6_222", "cell": {"a": 4.422, "c": 6.351}, "sites": [["Cr", "3c", 0.5, 0, 0], ["Si", "6i", 0.1667, 0.3334, 0]]}}, "measured": ["Measured at an unlisted temperature: a = 4.422 Å and c = 6.351 Å (Arkiv foer Kemi, Mineralogi och Geologi, A 11, 1, 1934; COD 1010033). Cells that old were often given in kX units, and so may be 0.2% too short. The relaxed volume is 2.9% smaller. In the measured cell, the relaxed fractional coordinates put every atom within 0.01 Å of its measured place."], "notes_on_the_results": {"notes": ["Relaxed CrSi₂: space group P6_222, 9 atoms in the primitive cell, 11.60 Å³ per atom, 5.16 g/cm³", "Neighbours: Cr has 10 Si (4 at 2.46 and 6 at 2.52 Å) and 4 Cr at 3.03 Å. Si has 5 Si (2 at 2.45 and 3 at 2.52 Å) and 5 Cr (2 at 2.46 and 3 at 2.52 Å).", "Formation energy: −0.467 eV per atom, from bcc Cr (space group Im-3m) and Si (space group Fd-3m).", "Magnetism: no moments survive from a start with parallel spins.", "Band gap (PBEsol): 0.34 eV, indirect, from L to M. The least direct gap is 0.53 eV, at L."]}, "run_times": {"this_calculation": ["VASP, PBEsol single point, 3 runs (9 atoms): from 18 s (245 k-points) to 23 s (288 k-points) on 16 vCPUs (Intel Xeon), summing to 62 s.", "The learned potential PET-OMat, finite-difference Hessian to precondition DFT's relaxation (9 atoms): 10 s on 4 vCPUs (AMD EPYC).", "VASP, PBEsol relaxation (9 atoms, 108 k-points, 3 steps): 37 s on 16 vCPUs (AMD EPYC).", "VASP, PBEsol single point with band energies (9 atoms, 245 k-points, bands at 131 k-points): 58 s on 16 vCPUs (AMD EPYC).", "Together these used 43 vCPU-minutes."]}}